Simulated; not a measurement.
{"formula": "CaSeO4", "space_group": "I4_1/a", "property": "point defect", "of": {"defect": "S on O's site"}, "method": {"name": "DD-RSH-CAM supercell at one k-point, with the atoms held where r²SCAN left them after a search in PBEsol, and corrected for its size", "program": "VASP 6.6.1, with our DFT code for the band gap and the permittivities, and pydefect 0.10.1 for the correction"}, "notes": ["Charges from +4 to −2 were calculated, in a supercell of 60 atoms whose images lie 9.9 Å apart. There, at one mean-value k-point, away from Γ, VASP relaxed 23 defect structures with PBEsol, and then, with r²SCAN, the best at each charge that the defect held. A relaxation stops, often at its first step in the second functional, once it is predicted to gain under 4 meV more in the first or 8 meV in the second, and that gain is counted. One that runs out of steps may have up to 50 meV left. The size correction (after Kumagai and Oba) uses a static permittivity of 8.7 to 10.1 by axis.", "No charge more positive than +4 was calculated, though it may reach one, so a level may be missing. An electron that might trap itself beside it wasn't sought. Only the nearest neighbours are listed, so longer bonds may be left out.", "In our tests on nine oxides of Zn, Cd or main-group metals, DD-RSH-CAM's gap was always wider than the measured one, by 0.7 eV on average. So this gap may be too wide, and levels may lie nearer one edge or both than is given.", "The remaining notes are on the crystal's structure and ground state.", "The gap in r²SCAN is typically 20 to 30% too narrow, by our tests."], "caution": "Some of these results are doubtful; see the notes after them.", "values": {"host_band_gap_eV": 8.12, "stable_charges": null, "transition_levels": [{"charges": "+4/0", "above_valence_band_eV": null, "below_conduction_band_eV": null}, {"charges": "0/-2", "above_valence_band_eV": null, "below_conduction_band_eV": null}]}, "structure": {"origin_choice": 2, "cell": {"a": 5.055, "c": 11.631}, "sites": [["Ca", "4a", 0, 0.25, 0.125], ["Se", "4b", 0, 0.25, 0.625], ["O", "16f", 0.1319, 0.009, 0.7014]], "relaxed_in": "r²SCAN", "starting_structure": "a calculated one from the Materials Project"}, "ground_state": {"method": "r²SCAN", "program": "our DFT code", "energy_above_hull_meV_per_atom": 0, "magnetic_order": "none"}, "notes_on_the_results": {"notes": ["VASP then ran DD-RSH-CAM on seven of the defect's structures and on the perfect cell, with the atoms held. Those are the states that were stable in r²SCAN or might become so, and the hybrid hasn't tested any other charge. The valence-band top is the perfect cell's highest level, moved by r²SCAN's step from its k-point to the true top, and the gap of 8.1 eV is DD-RSH-CAM's by our DFT code. DD-RSH-CAM's share of exact exchange falls from 100% at short range to 32% at long range, which is the inverse of the crystal's electronic permittivity, and is half way between at 0.3 Å.", "The study in r²SCAN has these doubts. At a charge of −2, but for the move of the conduction-band bottom to HSE06's, electrons are bound hardly more deeply than in the perfect crystal, if at all, and may lie on the host. So that charge isn't counted. At a charge of +2 the search missed a lower structure, that of the next charge, so its energy and levels aren't settled. Whether a charge more negative than 0 is stable isn't known, since that turns on an energy that this method can't give. The hybrid ran only on its structures, so a level beside a charge of +2 and −2 isn't settled here either.", "As the Fermi level rises through the gap, the defect's charge seems to go from +4 to 0, then −2. (+4/0) isn't settled, and came out 3.44 eV above the valence-band top and 4.68 eV below the conduction-band bottom. It takes more than one electron at once (negative U), and there the charge +3 lies 0.04 eV higher, +2 lies 0.75 eV higher and +1 lies 0.53 eV higher. (0/−2) isn't settled, and came out 6.52 eV above the valence-band top and 1.60 eV below the conduction-band bottom. It takes more than one electron at once (negative U), and there the charge −1 lies 0.42 eV higher.", "Counting from the valence-band top, the study from r²SCAN's energies, in HSE06's gap of 5.8 eV, has (+4/+3) at 1.69 eV; (+3/+1) at 2.03 eV; (+1/0) at 2.13 eV; (0/−2) at 4.53 eV. That puts (+4/+3) 4.08 eV, (+3/+1) 3.75 eV, (+1/0) 3.65 eV and (0/−2) 1.25 eV below HSE06's conduction-band bottom. Not all of that study's levels are settled.", "At a charge of 0, it has 1 Se at 2.04 Å and 2 Ca at 2.65 Å, where O had 1 Se at 1.65 Å and 2 Ca at 2.44 to 2.50 Å. At a charge of −2, it has 1 O at 1.72 Å and 2 Ca at 2.50 Å, where O had 1 Se at 1.65 Å and 2 Ca at 2.44 to 2.50 Å (of which 1 Se is now 2.32 Å away), and lies 0.5 Å off the site, and one O atom has moved 0.9 Å towards the defect's site. At a charge of +4, it has 3 O at 1.49 to 1.60 Å, where O had 1 Se at 1.65 Å and 2 Ca at 2.44 to 2.50 Å (of which 2 Ca are now 2.85 to 3.58 Å away and 1 Se is now 2.59 Å away), and lies 1.6 Å off the site, and one O atom has moved 1.0 Å towards the defect's site.", "At a charge of −1, DD-RSH-CAM leaves a force of 3.1 eV/Å, net of any in the perfect cell, on an atom of a localised state that misses being stable by 0.42 eV, so that state might gain up to some tenths of an eV by relaxing.", "At a charge of +4 at least one starting structure didn't settle, or rearranged the whole cell, and is left out.", "Another form of this crystal is 1 meV per atom lower, so this one may be unstable to a distortion that this supercell can't hold."], "on_the_method": {"known_error": "This sort of defect wasn't checked systematically, but donors' levels deeper than 0.1 eV were 0.4 eV from measured ones on average, and anion vacancies' 0.2 eV."}}, "run_times": {"this_property": ["Our DFT code, r²SCAN DFPT permittivity and Born charges with their ground state (12 atoms, 75 k-points, further k-points of its own for the field's response): 11 s on 16 vCPUs (AMD EPYC).", "Our DFT code, RPA@r²SCAN dielectric matrix at one q-point with its ground state (12 atoms, 9 k-points, 1,334 empty bands, 150 eV screening cutoff): 17 s on 16 vCPUs (AMD EPYC).", "Our DFT code, DD-RSH-CAM single point (12 atoms, 32 k-points): 17 s on 16 vCPUs (AMD EPYC).", "Our DFT code, DD-RSH-CAM's screened stand-in single point with band energies (12 atoms, 32 k-points, bands at 1 k-point): 24 s on 16 vCPUs (AMD EPYC).", "Our DFT code, r²SCAN single point (12 atoms, 75 k-points): 6 s on 4 vCPUs (AMD EPYC).", "Our DFT code, HSE06 single point with band energies (12 atoms, 32 k-points, bands at 1 k-point): 21 s on 16 vCPUs (AMD EPYC).", "Our DFT code, r²SCAN single point with band energies (12 atoms, 128 k-points, bands at 4 k-points): 9 s on 4 vCPUs (AMD EPYC).", "Our DFT code, r²SCAN DFPT Γ-point phonons, permittivity and Born charges with their ground state (12 atoms, 75 k-points, further k-points of its own for the field's response): 24 s on 16 vCPUs (Intel Xeon).", "pydefect, finite-size charge corrections, 32 runs: 2 to 3 s each on 4 vCPUs, summing to 66 s.", "Its runs, timed or not, include those on the perfect crystal, and the semilocal search for the defect's structures."]}}